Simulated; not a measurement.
{"formula": "LaFe2In", "space_group": "Pmma", "property": "magnetocrystalline anisotropy and orbital moments", "method": {"name": "r²SCAN with spin–orbit coupling, in the projected form, by second variation, summed by tetrahedra, without the spins' canting", "program": "dft", "known_error": "On 20 ferromagnetic metals in our tests, given their measured structures and orders, it had the measured easy direction for 16 and the anisotropy constant within a factor of two for 10, but another order can reverse its sign. r²SCAN has no unique form for spins that can tilt. On 60 random magnets with small cells, in the DFT code but with smearing, older PAW data and coarser k-meshes, the spin–orbit part in its multicollinear form, which we trust less, differed from the projected form's by a median of 21%, and had the other sign for 6."}, "notes": ["These values belong to the calculated collinear order, which may well not be the real one, and another order would have others.", "The anisotropy field is 2K/M, the magnetic hardness is √(K/μ₀M²), and the bound on the energy product is for a coercivity as large as that field.", "The anisotropy is for 0 K, and includes the dipolar energy. We haven't tested the orbital moments against measurements.", "An element's sites are numbered as they come in the structure.", "The remaining notes are on the crystal's structure and ground state.", "r²SCAN puts the magnetic metals Cr, Fe and Co too low in energy beside many of their compounds, so one that has been made can seem unstable, most of all where that element is among its competing phases.", "r²SCAN can give a metal moments that are too large, or that the real one lacks, and can choose the wrong order."], "caution": "The crystal's structure or ground state is in some doubt; see the notes after the results.", "structure": {"cell": {"a": 5.319, "b": 4.079, "c": 7.645}, "sites": [["La", "2e", 0.25, 0, 0.3088], ["Fe", "2b", 0, 0.5, 0], ["Fe", "2e", 0.25, 0, 0.9283], ["In", "2f", 0.25, 0.5, 0.6804]], "relaxed_in": "r²SCAN", "starting_structure": "a calculated one from the Alexandria database"}, "values": {"anisotropy_constant_MJ_per_m3": 0.91, "anisotropy_energy_meV_per_magnetic_atom": 0.24, "easy_axis": "c", "hard_axis": "b", "direction_is_clear_of_the_k_point_error": true, "anisotropy_field_T": 3.7, "magnetic_hardness_parameter": 1.73, "bound_on_the_energy_product_kJ_per_m3": 76, "spin_magnetisation_T": 0.62, "orbital_moments_μB": {"spins along c": {"La": -0.023, "Fe1": 0.048, "Fe2": 0.047, "In": 0.002}, "spins along a": {"La": -0.015, "Fe1": 0.052, "Fe2": 0.054, "In": -0.004}}}, "ground_state": {"method": "r²SCAN", "program": "dft", "energy_above_hull_meV_per_atom": 159, "magnetic_order": "ferromagnetic", "kind_of_order_is_decided_in_this_method": false}, "notes_on_the_results": {"notes": ["Spin–orbit coupling is added to the collinear state by second variation. In r²SCAN the spin moments within atomic spheres are La −0.20, Fe1 2.68, Fe2 2.69, In −0.07 μB.", "The easiest direction is c. Spins along a cost 0.237 meV per magnetic atom more, and along b, the hardest, 0.428. The barrier between the first two is K = 0.91 MJ/m³, to within about 0.04 from the k-points and how they are summed.", "In meV per magnetic atom, the energy along a less that along c is made of +0.343 from spin–orbit coupling in second variation with smearing, +0.000 from removing the smearing and −0.106 from the dipolar fields between the atoms (without a sample's shape). Half the change in each element's spin–orbit energy is La −0.024, Fe +0.186, In +0.176. That splits what two elements cause together equally between them, and would add up to the first part if second order were exact.", "Orbital moments are means over a site's atoms, projected on orthogonalised (Löwdin) atomic orbitals, in second variation, and positive where parallel to the atom's spin.", "The dipolar part is summed over the spin density of the run without spin–orbit coupling. It leaves out each atom's field on itself, taking an atom to be all the points that lie nearest to it.", "In its projected form, r²SCAN sees the spin density only along the direction that is being tested, so a tilt of the spins away from that direction has no exchange field. Symmetry lets the spins cant when they lie along some of these directions. The projected form leaves out the energy of that canting, which can exceed the whole anisotropy, and reverse its sign.", "The finest k-mesh has 2,520 points. The directions' energies are summed on it by tetrahedra, which have no smearing but converge more slowly with the k-mesh. The density, the spin and orbital moments and the elements' shares have a Gaussian smearing of 0.1 eV. The PAW data and the cutoff, of 561 eV, are the defaults of the DFT code.", "The remaining notes are on the crystal's structure and ground state.", "The magnetic order is undecided, since the lowest states are too close to rank with confidence."]}, "run_times": {"this_property": ["r²SCAN single point (8 atoms, 315 k-points, spin-polarised): 35 s on 4 vCPUs (Intel Xeon).", "NumPy and SciPy, dipolar sum over the spin density: 4 s on 4 vCPUs (Intel Xeon).", "r²SCAN single point with force-theorem magnetic anisotropy, continued from the converged state (8 atoms, 315 k-points, 2,520-point k-mesh for the non-self-consistent bands, spin-polarised): 6.5 min on 4 vCPUs (Intel Xeon).", "Together these used 29 vCPU-minutes."]}}